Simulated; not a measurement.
{"formula": "S", "space_group": "P2_12_12_1", "property": "relaxed structure and formation energy", "method": {"name": "r²SCAN+rVV10", "program": "dft", "known_error": "On crystals of molecules or chains in our tests, it missed measured formation enthalpies by 0.07 eV per atom and volumes by 3% on average. Its competing phases and elements may have used any of our builds. Put on one zero, their energies agreed within 0.13 meV per atom in nine of ten, but about one magnetic run in fifty ended in another state."}, "notes": ["The hull is built from a list of measured and predicted phases of these elements, in the same method. Most of those were relaxed by a learned potential and then loosely by DFT, which in a few left the potential's cell as it was.", "A label such as S1 counts that element's sites, in the structure's order.", "A crystal with this formula and space group has been made, but this one began from another, predicted structure, and needn't have the same arrangement of atoms.", "The gap in r²SCAN+rVV10 is typically 20 to 30% too narrow, by our tests."], "caution": "Some of these results are doubtful; see the notes after them.", "structure": {"cell": {"a": 7.056, "b": 6.782, "c": 8.197}, "sites": [["S", "4a", 0.0083, 0.156, 0.0868], ["S", "4a", 0.2372, 0.576, 0.3041], ["S", "4a", 0.2883, 0.7686, 0.1086], ["S", "4a", 0.2505, 0.0458, 0.2005]], "relaxed_in": "r²SCAN+rVV10", "before_relaxation": {"source": "a calculated one from the Alexandria database", "space_group": "P2_12_12_1", "cell": {"a": 7.578, "b": 7.765, "c": 9.579}, "sites": [["S", "4a", 0.0381, 0.1536, 0.095], ["S", "4a", 0.1932, 0.6177, 0.2951], ["S", "4a", 0.2037, 0.7593, 0.1139], ["S", "4a", 0.2461, 0.0137, 0.1738]]}}, "values": {"formation_energy_eV_per_atom": 0.029, "energy_above_hull_meV_per_atom": 29, "cohesive_energy_eV_per_atom": 3.05, "band_gap_eV": 1.74, "gap_is_direct": false, "least_direct_gap_eV": 1.79, "density_g_per_cm3": 2.17, "volume_Å3_per_atom": 24.52, "magnetic_order": "none", "dimensions_of_bonding": 1, "is_polar": false, "nearest_neighbours_Å": {"S–S": 2.02}, "neighbours": {"S1": "2 S at 2.02 and 2.09 Å (114° apart)", "S2": "2 S at 2.02 and 2.10 Å (109° apart)", "S3": "2 S at 2.04 and 2.10 Å (106° apart)", "S4": "2 S at 2.04 and 2.09 Å (106° apart)"}}, "measured": ["Measured on S (orthorhombic, Fddd): band gap 2.6 eV.", "Measured on S (Fddd): band gap 2.5 eV.", "Measured on S (Fddd): cohesive energy 2.85 eV per atom (0 K).", "Measured on S (Fddd): cohesive energy 66 kcal/mol (heat of sublimation).", "Measured on S (Fddd): cohesive energy 276.98 kJ/mol (atomisation enthalpy at 298 K).", "Measured on S (octahedral (orthorhombic), Fddd): density 2.07 g/cm³ (273 K).", "Measured on S (rhombic α, Fddd): density 2.07 g/cm³ (293 K).", "Measured on S (S8 molecular solid, Fddd): density 2.07 g/cm³ (298 K).", "Measured on S (monoclinic, P21/c): formation enthalpy 0.3 kJ/mol (relative to orthorhombic S).", "Measured on S (monoclinic, P21/c): formation enthalpy 0.071 kcal/mol (298.15 K).", "Measured on S (β (monoclinic), P21/c): formation enthalpy 0.3 kJ/mol.", "Measured on S (Fddd): volume 25.76 Å³/atom (298 K, diffraction).", "Measured on S (Fddd): volume 26.15 Å³/atom (293 K, diffraction).", "Measured on S (Fddd): volume 25.52 Å³/atom (diffraction)."], "notes_on_the_results": {"notes": ["DFT reaches this structure both by itself and after a learned potential has taken the relaxation's first steps. No distortion of lower symmetry was looked for, except any that an order of spins or orbitals brings, so the crystal may be unstable against one.", "The crystal's relaxation moved far from the starting structure.", "The strongest bonds, judged by their lengths, form chains, and the shortest contact between those is S–S at 3.42 Å.", "The formation energy is relative to orthorhombic S₈.", "Another structure of this formula, a measured one (COD 9011362) in space group Fddd, made of separate S₈ molecules, lies 29 meV per atom below the crystal. That structure has a formation energy of 0.000 eV per atom and 25.2 Å³ per atom, and is listed with 32 atoms in its primitive cell. On its own mesh of k-points, that structure's gap is 2.2 eV in r²SCAN+rVV10.", "No moments survive from a start with parallel spins.", "The band gap is indirect, from a point near k = (0.33, 0, 0) to Γ. At their nearest, the two edges' k-points lie 0.30 Å⁻¹ apart. The least direct gap lies at Γ. Here k is in the reciprocal axes of the conventional cell."]}, "run_times": {"relaxation_and_ground_state": ["The learned potential PET-MAD, first guess at the structure, which DFT may not use (16 atoms): 16 s on 4 vCPUs (AMD EPYC).", "r²SCAN+rVV10 single point, 2 runs (16 atoms, spin-polarised): 16 s (24 k-points) and 22 s (3×3×3 k-mesh) on 4 vCPUs (AMD EPYC).", "r²SCAN+rVV10 relaxation, 4 runs (16 atoms): from 8 s (3×3×3 k-mesh, 6 steps) to 15 s (18 k-points, 14 steps) on 16 vCPUs (AMD EPYC), summing to 47 s.", "r²SCAN+rVV10 single point with band energies (16 atoms, 36 k-points, bands at 73 k-points): 11 s on 16 vCPUs (AMD EPYC).", "r²SCAN+rVV10 single point with band energies (16 atoms, 36 k-points, bands at 15 k-points): 13 s on 4 vCPUs (AMD EPYC).", "Together these used 20 vCPU-minutes."]}}